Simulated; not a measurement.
{"formula": "AgHf4N3", "space_group": "R-3m", "property": "Bader charges", "method": {"name": "r²SCAN, with Bader's analysis of the density", "program": "our DFT code", "known_error": "In our tests on over 100 crystals, our DFT code's and VASP's mean charges of an element differed by 0.01 e in the median, and by about 0.3 e at most, in perchlorates, where our DFT code's match a calculation with all the electrons."}, "notes": ["Sites are numbered by element in the order of the structure's list, and are given only where an element's atoms differ by 0.05 e or more.", "A Bader charge is not an oxidation state: in a salt it's usually smaller, and in an alloy it also counts how the atoms share the space.", "Our own script averages the atoms' charges, and gives any maximum of the density on a bond between two like atoms of a non-metal or metalloid to those atoms.", "Electrons between the atoms, as in an electride, count as an atom's unless the density has a maximum there.", "The values leave out spin–orbit coupling."], "values": {"mean_charges_e": {"Ag": -1.03, "Hf": 1.76, "N": -2.01}, "charges_of_unlike_sites_e": {"Hf1": 2.05, "Hf2": 1.48}, "mean_basin_volumes_Å3": {"Ag": 23.4, "Hf": 12.8, "N": 12.0}}, "structure": {"cell": {"a": 3.203, "c": 37.303}, "sites": [["Ag", "3a", 0, 0, 0], ["Hf", "6c", 0, 0, 0.1304], ["Hf", "6c", 0, 0, 0.3961], ["N", "3b", 0, 0, 0.5], ["N", "6c", 0, 0, 0.236]], "relaxed_in": "r²SCAN", "starting_structure": "a calculated one, made by putting other elements into a structure from the Materials Project or the Crystallography Open Database and relaxing it with the learned potential PET-OMat"}, "ground_state": {"method": "r²SCAN", "program": "our DFT code", "energy_above_hull_meV_per_atom": 70, "magnetic_order": "none"}, "run_times": {"this_property": ["Our DFT code, r²SCAN single point with Bader charges (8 atoms, 1,024 k-points): 34 s on 4 vCPUs (AMD EPYC)."]}}